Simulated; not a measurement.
{"material": "PtSe₂ on WTeS", "family": "stacked monolayers of transition-metal dichalcogenides", "design": {"first": "WTeS", "second": "PtSe2"}, "what": "The band offsets of one monolayer on another. The barrier for an electron is the second sheet's conduction edge less the first's, and for a hole the first's valence edge less the second's. Where a sheet's two faces are of different elements, the one named last faces the other sheet. A polar sheet's free structure may be given either way up. No sheet's stability was tested. Structures are Cartesian, in Å.", "method": "Each free sheet is relaxed in r²SCAN+rVV10 within its structure type, after a rough relaxation in PBEsol. Its band edges against the vacuum are HSE06's, with r²SCAN's shift by spin–orbit coupling. A slightly strained common cell, relaxed in r²SCAN+rVV10, adds the dipole that joining makes. It stands for a twisted or incommensurate stack, on which the spacing and binding depend. The sheets' mixing of states and screening of each other are left out, as are excitons, and an alloy is one ordered cell. All is in VASP, without spin polarisation.", "check_against_measurements": {"summary": "Five measured barriers for electrons, all between dichalcogenides of Mo, W or Pt, were missed by 0.07 eV on average, and the difference between two that share a sheet by 0.13 eV, against 0.29 for predicting no change. Three are differences of excitons' energies that neglect their binding, so are probably too small (Baranowski 2017, Catanzaro 2023, Zhao 2024), one is converted from a valence offset (Li 2021, with Goryca 2019's gaps), and the only one from tunnelling spectra was missed by 0.26 eV (Zhang 2025). No polar sheet, no sheet of Zr, Hf or Pd, and no gap or binding energy was checked.", "properties": {"barrier for electrons": {"bar": "missed, with only five measured junctions and four independent changes, where it asks for six of each (their error in a change was 0.13 eV, against 0.29 for predicting none)", "least_change_taken_as_resolved": "0.3 eV"}}, "failed": {"barrier for holes": "an error in a change of 1.12 eV, against a bar of 0.35 and 1.07 for predicting no change, mostly through three doubtful measurements among nine"}}, "caution": "Some of these results are doubtful; see the notes after them.", "first": {"name": "WTeS", "formula": "WTeS", "structure_type": "trigonal prisms, like MoS₂", "edges_against_the_facing_vacuum_eV": {"r2SCAN": {"valence": -5.868, "conduction": -4.512}, "HSE06": {"valence": -6.12, "conduction": -4.383}, "HSE06_with_spin_orbit_shift": {"valence": -6.078, "conduction": -4.428}}, "edges_in_this_cell's_zone": ["0.06 Å⁻¹ from Γ", "K"], "gap_eV": 1.649, "least_direct_gap_eV": 1.746, "vacuum_rise_from_far_to_facing_side_eV": 1.481, "before_relaxing": {"symbols": ["S", "W", "Te"], "cell": [[3.1702, 0.0, 0.0], [-1.5851, 2.745474, 0.0], [0.0, 0.0, 17.635568]], "positions": [[0.0, 1.830316, 7.0], [0.0, 0.0, 8.583144], [0.0, 1.830316, 10.635568]]}, "relaxed": {"symbols": ["S", "W", "Te"], "cell": [[3.349885, 0.0, 0.0], [-1.674943, 2.901086, 0.0], [0.0, 0.0, 17.371237]], "positions": [[-0.0, 1.934057, 7.0], [-0.0, 0.0, 8.476005], [-0.0, 1.934057, 10.371237]]}}, "second": {"name": "PtSe2", "formula": "PtSe2", "structure_type": "octahedra, like CdI₂", "edges_against_the_facing_vacuum_eV": {"r2SCAN": {"valence": -5.928, "conduction": -4.34}, "HSE06": {"valence": -6.099, "conduction": -4.167}, "HSE06_with_spin_orbit_shift": {"valence": -5.895, "conduction": -4.154}}, "edges_in_this_cell's_zone": ["Γ", "0.49 Å⁻¹ from Γ"], "gap_eV": 1.741, "least_direct_gap_eV": 2.075, "vacuum_rise_from_far_to_facing_side_eV": 0.0, "before_relaxing": {"symbols": ["Se", "Pt", "Se"], "cell": [[3.6608, 0.0, 0.0], [-1.8304, 3.170346, 0.0], [0.0, 0.0, 16.888908]], "positions": [[-0.0, 2.113564, 7.0], [0.0, 0.0, 8.444454], [1.8304, 1.056782, 9.888908]]}, "relaxed": {"symbols": ["Se", "Pt", "Se"], "cell": [[3.688999, 0.0, 0.0], [-1.844499, 3.194767, 0.0], [0.0, 0.0, 16.65252]], "positions": [[-0.0, 2.129845, 7.0], [-0.0, 0.0, 8.32626], [1.844499, 1.064922, 9.65252]]}}, "alignment": "type II, with electrons in WTeS and holes in PtSe₂, 1.48 eV apart", "barriers_from_first_into_second_eV": {"electron": 0.262, "hole": -0.171}, "stack": {"principal_strains": [[-0.0143, -0.0143], [0.0149, 0.0149]], "spacing_A": 3.373, "rigid_binding_meV_per_A2": 16.23, "rise_of_second_sheet_by_the_dipole_eV": -0.012, "before_relaxing": {"symbols": ["S", "W", "Te", "S", "W", "Te", "S", "W", "Te", "S", "W", "Te", "S", "W", "Te", "S", "W", "Te", "S", "W", "Te", "S", "W", "Te", "S", "W", "Te", "Se", "Pt", "Se", "Se", "Pt", "Se", "Se", "Pt", "Se", "Se", "Pt", "Se", "Se", "Pt", "Se", "Se", "Pt", "Se", "Se", "Pt", "Se"], "cell": [[9.905972, 0.0, 0.0], [-4.952987, 8.578824, 0.0], [0.0, 0.0, 23.362757]], "positions": [[0.0, 1.906405, 10.371237], [0.0, 0.0, 8.895232], [0.0, 1.906405, 7.0], [-1.650995, 4.766013, 10.371237], [-1.650996, 2.859608, 8.895232], [-1.650995, 4.766013, 7.0], [-3.301991, 7.625621, 10.371237], [-3.301991, 5.719216, 8.895232], [-3.301991, 7.625621, 7.0], [3.301991, 1.906405, 10.371237], [3.301991, 0.0, 8.895232], [3.301991, 1.906405, 7.0], [1.650995, 4.766013, 10.371237], [1.650995, 2.859608, 8.895232], [1.650995, 4.766013, 7.0], [-0.0, 7.625621, 10.371237], [-0.0, 5.719216, 8.895232], [-0.0, 7.625621, 7.0], [6.603982, 1.906405, 10.371237], [6.603982, 0.0, 8.895232], [6.603982, 1.906405, 7.0], [4.952986, 4.766013, 10.371237], [4.952986, 2.859608, 8.895232], [4.952986, 4.766013, 7.0], [3.301991, 7.625621, 10.371237], [3.30199, 5.719216, 8.895232], [3.301991, 7.625621, 7.0], [5.970556, 0.98703, 16.362757], [7.385694, 2.621093, 15.036497], [5.262987, 3.029608, 13.710237], [3.140278, 3.438123, 16.362757], [4.555416, 5.072185, 15.036497], [2.432709, 5.4807, 13.710237], [-2.520278, 8.340308, 16.362757], [3.847847, 1.395546, 15.036497], [1.72514, 1.804062, 13.710237], [0.31, 5.889215, 16.362757], [1.725139, 7.523278, 15.036497], [-0.397569, 7.931793, 13.710237], [-0.39757, 2.212577, 16.362757], [1.017569, 3.846639, 15.036497], [-1.105138, 4.255154, 13.710237], [3.847847, 7.114762, 16.362757], [0.31, 0.17, 15.036497], [8.093265, 0.578515, 13.710237], [6.678125, 4.663669, 16.362757], [-1.812709, 6.297731, 15.036497], [5.970556, 6.706247, 13.710237]]}, "relaxed": {"symbols": ["S", "W", "Te", "S", "W", "Te", "S", "W", "Te", "S", "W", "Te", "S", "W", "Te", "S", "W", "Te", "S", "W", "Te", "S", "W", "Te", "S", "W", "Te", "Se", "Pt", "Se", "Se", "Pt", "Se", "Se", "Pt", "Se", "Se", "Pt", "Se", "Se", "Pt", "Se", "Se", "Pt", "Se", "Se", "Pt", "Se"], "cell": [[9.905972, 0.0, 0.0], [-4.952987, 8.578824, 0.0], [0.0, 0.0, 23.3839]], "positions": [[-0.001503, 1.907264, 10.416934], [-0.00073, 0.000514, 8.920743], [-0.000129, 1.906114, 7.002802], [-1.655523, 4.770193, 10.403677], [8.254548, 2.859552, 8.919296], [-1.651467, 4.765738, 7.000503], [-3.298363, 7.629621, 10.409959], [-3.304351, 5.721241, 8.9175], [-3.302318, 7.626083, 7.001543], [3.305998, 1.906645, 10.416077], [3.303284, 0.001129, 8.91711], [3.302229, 1.906574, 7.001964], [1.647211, 4.761578, 10.408946], [1.651072, 2.857103, 8.91943], [1.65124, 4.765401, 7.001098], [0.003614, 7.622765, 10.400227], [-0.000298, 5.717821, 8.915029], [0.000365, 7.625801, 7.0], [6.604179, 1.90655, 10.416589], [6.606454, 0.000348, 8.918262], [6.60418, 1.90658, 7.002265], [4.951746, 4.767173, 10.417225], [4.954017, 2.860309, 8.919522], [4.952665, 4.76596, 7.002039], [3.302, 7.621593, 10.415558], [3.30112, 5.717975, 8.91915], [3.302312, 7.625527, 7.002444], [5.970259, 0.987513, 16.381848], [7.384526, 2.620609, 15.082094], [5.260444, 3.029784, 13.780883], [3.140664, 3.438543, 16.3839], [4.556118, 5.072012, 15.083745], [2.438039, 5.483417, 13.785624], [-2.521474, 8.340204, 16.381183], [3.846793, 1.396905, 15.084555], [1.726413, 1.804065, 13.781361], [0.31045, 5.889369, 16.380308], [1.725867, 7.52408, 15.082241], [-0.40143, 7.93647, 13.792341], [-0.397414, 2.211981, 16.379311], [1.019216, 3.84611, 15.08279], [-1.100013, 4.250754, 13.78896], [3.848026, 7.115026, 16.380445], [0.309214, 0.170462, 15.078711], [8.092134, 0.581799, 13.78048], [6.678155, 4.663019, 16.382507], [-1.813236, 6.297402, 15.083234], [5.966412, 6.700264, 13.784155]]}}, "notes_on_the_results": {"warnings": ["One barrier is too near zero for this method to settle the type of alignment."]}, "run_times": ["r²SCAN+rVV10 relaxation of a free sheet in VASP, on 10×10 k-points (3 atoms): 247 s on 16 vCPUs (Intel Xeon).", "r²SCAN and HSE06 bands of a free sheet in VASP, on 18×18 k-points (3 atoms): 421 s on 16 vCPUs (AMD EPYC).", "r²SCAN bands of a free sheet with spin–orbit coupling in VASP, on 36×36 k-points (3 atoms): 406 s on 16 vCPUs (Intel Xeon).", "r²SCAN+rVV10 relaxation of a free sheet in VASP, on 9×9 k-points (3 atoms): 258 s on 16 vCPUs (Intel Xeon).", "r²SCAN and HSE06 bands of a free sheet in VASP, on 12×12 k-points (3 atoms): 101 s on 16 vCPUs (AMD EPYC).", "r²SCAN bands of a free sheet with spin–orbit coupling in VASP, on 24×24 k-points (3 atoms): 111 s on 16 vCPUs (AMD EPYC).", "r²SCAN+rVV10 search for the stack's spacing in VASP, on 3×3 k-points (48 atoms): 1,693 s on 16 vCPUs (AMD EPYC).", "r²SCAN+rVV10 relaxation of the stack in VASP, on 3×3 k-points (48 atoms): 2,067 s on 16 vCPUs (AMD EPYC).", "r²SCAN+rVV10 energy and dipole of the stack in VASP, on 3×3 k-points (48 atoms): 981 s on 16 vCPUs (AMD EPYC).", "r²SCAN+rVV10 energy and dipole of the stack's lower sheet in VASP, on 3×3 k-points (27 atoms): 631 s on 16 vCPUs (AMD EPYC).", "r²SCAN+rVV10 energy and dipole of the stack's upper sheet in VASP, on 3×3 k-points (21 atoms): 261 s on 16 vCPUs (Intel Xeon)."]}